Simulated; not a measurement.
{"formula": "CaVSi2O7", "space_group": "C2", "property": "Bader charges", "method": {"name": "r²SCAN+U (U = 1 eV on V), with Bader's analysis of the density", "program": "our DFT code", "known_error": "In our tests on over 100 crystals, our DFT code's and VASP's mean charges of an element differed by 0.01 e in the median, and by about 0.3 e at most, in perchlorates, where our DFT code's match a calculation with all the electrons."}, "notes": ["Sites are numbered by element in the order of the structure's list, and are given only where an element's atoms differ by 0.05 e or more.", "A Bader charge is not an oxidation state: in a salt it's usually smaller, and in an alloy it also counts how the atoms share the space.", "Our own script averages the atoms' charges, and gives any maximum of the density on a bond between two like atoms of a non-metal or metalloid to those atoms.", "The remaining notes are on the crystal's structure and ground state.", "r²SCAN+U can choose the wrong magnetic order, or give one to a crystal that really has none.", "A U can give moments to a compound with one d electron that really has none, as it does the metal SrVO₃, and VO₂, whose ions really pair."], "values": {"mean_charges_e": {"Ca": 1.63, "V": 2.31, "Si": 3.32, "O": -1.51}, "charges_of_unlike_sites_e": {"O1": -1.69, "O2": -1.52, "O3": -1.51, "O4": -1.41}, "mean_basin_volumes_Å3": {"Ca": 11.5, "V": 7.0, "Si": 2.8, "O": 14.2}}, "structure": {"cell": {"a": 6.645, "b": 8.261, "c": 4.558, "beta": 99.53}, "sites": [["Ca", "2a", 0, 0, 0], ["V", "2a", 0, 0.6038, 0], ["Si", "4c", 0.2161, 0.2763, 0.4245], ["O", "2b", 0, 0.1993, 0.5], ["O", "4c", 0.1256, 0.7858, 0.27], ["O", "4c", 0.1749, 0.4428, 0.2384], ["O", "4c", 0.2124, 0.6341, 0.7904]], "relaxed_in": "r²SCAN+U (U = 1 eV on V)", "starting_structure": "a calculated one from the Alexandria database"}, "ground_state": {"method": "r²SCAN+U", "program": "our DFT code", "energy_above_hull_meV_per_atom": 56, "magnetic_order": "ferromagnetic"}, "run_times": {"this_property": ["Our DFT code, r²SCAN+U single point with Bader charges (11 atoms, 384 k-points, spin-polarised): 37 s on 16 vCPUs (AMD EPYC)."]}}